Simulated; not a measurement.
{"film": "amorphous In–Ga oxide (In:Ga = 2:1)", "defect": "an oxygen vacancy", "method": "Plane-wave PAW DFT in VASP 6.6.1, with the potentials In_d, Ga_d_GW, Zn, O and H, at 450 eV, in a periodic amorphous cell of about 72 metal atoms, made self-consistent at the one k-point (¼, ¼, ¼). Each run begins with a rough one in PBEsol, which in a charged cell gives a BRMIX warning, as it starts from neutral atoms. Every run is a single point at a structure that r²SCAN relaxed in our DFT code, in a cell that a learned potential had quenched. A defect's structure is a minimum from a search about one site. It needn't be the lowest there, nor its charge the stable one. The cell has one defect for about 100 O, and a uniform background cancels any charge. Its O are matched to the perfect film's by the least movement, which also names any vacant site, and a distance from the defect is from the nearest of that site and its H. r²SCAN and LAK are meta-GGAs, and HSE06 is a screened hybrid. A quadrupole coupling, as NMR sees it, is C_Q = eQV_zz/h, where V_zz is the largest principal value in size of the electric field gradient at the nucleus, with the atoms at rest and no spin. η is that tensor's asymmetry, from 0 to 1, and near 1 the sign of C_Q means little. Q is 2.85783 for ²H, −25.58 for ¹⁷O, 772 for ¹¹⁵In, 107 for ⁷¹Ga and 122 for ⁶⁷Zn, in mb (Pyykkö, Mol. Phys. 116, 1328, 2018), the last good to 8%. The cores are frozen, so their polarisation is left out. The atoms described are any H, any hydroxyl's O, the nearest metal to any H on metal and, where electrons are trapped, the nearby metal or pair of metals whose spheres gain most s electrons in r²SCAN. Beside an H, those must also match the metals that hold the electrons in our DFT code. If that leaves no O or no metal, the most changed one is added, which is that within 4 Å whose 1s level the defect moves most, up or down. In, Ga and Zn count as bonded to O within 2.65, 2.35 and 2.5 Å, and to H within 2.45, 2.2 and 2.25, and H to O within 1.3.", "film's_making": "The film is modelled by 8 cubic, periodic and stoichiometric cells of 180 atoms, with no surface and no hydrogen of their own. A learned potential cooled each from a melt, at 10 K/ps from 1,900 to 700 K, at no pressure. r²SCAN relaxed the cells to zero pressure, though a cube keeps a shear stress of about 1 GPa, and aged them: it put a vacancy (neutral, and +2) or a proton at each O, or a hydride beside each metal atom, relaxed, undid that and relaxed again, and kept any form that was over 0.04 eV lower with no O–O or metal–metal bond. A wider search can still find lower ones. A sputtered or ALD film isn't made so, and its structure may differ.", "known_errors": "Against PySCF's r²SCAN with all electrons in 11 small molecules, the gradients at In, Ga and Zn were on average 10 to 12% too small with the usual potentials, and 2 to 4% with semicore ones, which free the next s and p shells. With either they were about 4% too small at O, and 3% too large at H. In four cells of amorphous InGaZnO₄, semicore potentials raised In's by 10%, Ga's by 9% and Zn's by 4%. No value here is corrected for that. In five defects' cells with the usual potentials, a cutoff of 600 eV or four k-points moved an element's in r²SCAN by under 1% on average. No larger cell was tried, and no second code has repeated a film.", "lab_check": "Against seven measured couplings of Zn, Ga and O in crystalline oxides and hydroxides, r²SCAN's median miss was 20%, which misses our bar of 15%, LAK's 20% and HSE06's 18%. r²SCAN's were 20 to 26% too small at three Ga, 43% at the one Zn, and up to 17% too large at three O. With semicore potentials, which we tried afterwards, its median miss was 18%. We found none at In or H, or in a film.", "series": "Quadrupole couplings: oxygen vacancies in amorphous In–Ga oxide (In:Ga = 2:1)", "cell": {"name": "cell 1, site 177", "atoms_with_no_defect": "In48 Ga24 O108", "side_Å": 13.25, "film's_density_g/cm³": 6.44}, "charge": "0", "metals_about_the_vacant_site_in_the_perfect_film": "In3Ga", "atoms_within_4_Å_of_the_defect_or_described_below,_by_their_numbers_in_this_cell,_xyz_in_Å": "the vacant site: 0.00 0.00 0.00; In 9: -0.72 1.00 1.19; O 106: 1.45 -0.61 1.18; In 25: -1.55 -0.09 -1.23; Ga 69: 0.73 -2.05 0.23; O 122: -0.98 -2.19 -0.45; In 34: 2.30 1.28 0.62; O 111: 1.11 2.47 -0.80; O 129: -0.11 -0.12 -2.83; O 87: 0.93 1.85 2.21; O 131: 1.84 -2.15 -1.23; Ga 63: -0.60 3.01 -1.25; Ga 71: 1.10 -1.50 -2.81; O 75: -2.19 0.39 2.53; O 172: -1.12 3.13 0.71; O 83: -2.11 1.99 -1.82; O 151: -0.12 -1.84 3.05; Ga 56: 1.63 -1.10 2.99; O 127: -3.59 0.06 -0.31; O 158: 1.07 -3.50 1.34; O 72: 3.58 1.31 -1.01; Ga 60: -1.92 -1.37 3.17", "about_this_form": ["In r²SCAN this form's highest filled level lies 0.3 to 0.7 eV under the conduction edge. ", "The film doesn't go back once this defect is undone, so its changes include a lasting rearrangement."], "nuclei": [{"nucleus": "¹⁷O of atom 106", "is": "the most changed O within 4 Å", "neighbours_(and_how_many_O_each_metal_has)": "Ga at 1.87 Å (4 O), Ga at 1.88 Å (4 O), In at 2.15 Å (5 O)", "from_the_defect_Å": 1.97, "in_the_perfect_film": "Ga at 1.81 Å (4 O), Ga at 1.96 Å (5 O), In at 2.08 Å (6 O)", "moved_from_there_Å": 0.67, "in_the_perfect_film_in_r²SCAN": {"C_Q_MHz": 4.86, "η": 0.33}, "C_Q_MHz": {"r²SCAN": 5.31, "LAK": 5.04, "HSE06": 5.54}, "η": {"r²SCAN": 0.27, "LAK": 0.28, "HSE06": 0.25}}, {"nucleus": "¹¹⁵In of atom 9", "is": "a metal with a share of the trapped electrons", "neighbours": "O at 2.08, 2.12 and 2.22 Å; nearest metal In at 2.79 Å", "from_the_defect_Å": 1.71, "in_the_perfect_film": "O at 2.03, 2.07, 2.11, 2.12 and 2.45 Å; nearest metal Ga at 3.06 Å", "moved_from_there_Å": 0.38, "s_electrons_gained_in_r²SCAN": 0.17, "in_the_perfect_film_in_r²SCAN": {"C_Q_MHz": 183, "η": 0.4}, "C_Q_MHz": {"r²SCAN": 296, "LAK": 305, "HSE06": 313}, "η": {"r²SCAN": 0.86, "LAK": 0.93, "HSE06": 0.87}}, {"nucleus": "¹¹⁵In of atom 25", "is": "a metal with a share of the trapped electrons", "neighbours": "O at 2.15, 2.23, 2.24, 2.27 and 2.31 Å; nearest metal In at 2.79 Å", "from_the_defect_Å": 1.99, "in_the_perfect_film": "O at 2.12, 2.13, 2.18, 2.21, 2.28, 2.40 and 2.45 Å; nearest metal Ga at 3.24 Å", "moved_from_there_Å": 0.25, "s_electrons_gained_in_r²SCAN": 0.1, "in_the_perfect_film_in_r²SCAN": {"C_Q_MHz": 130, "η": 0.74}, "C_Q_MHz": {"r²SCAN": -120, "LAK": -135, "HSE06": -131}, "η": {"r²SCAN": 0.51, "LAK": 0.49, "HSE06": 0.49}}], "other_atoms_within_4_Å": {"columns": "the atom (and its neighbours), its distance from the defect in Å, C_Q in MHz in the perfect film in r²SCAN, the same here in r²SCAN, LAK and HSE06, and η here in r²SCAN", "rows": ["Ga 69 (4 O, was 5 O) 2.19 12.2 10.8 -10.8 -11.2 0.98", "O 122 (In3Ga) 2.44 -2.79 -3.09 -2.98 -3.26 0.88", "In 34 (5 O, was 6 O) 2.71 -202 250 246 262 0.88", "O 111 (In2Ga) 2.83 4.34 4.53 4.20 4.80 0.67", "O 129 (In2Ga) 2.83 5.18 5.29 4.83 5.59 0.26", "O 87 (In4) 3.03 -1.52 1.06 1.01 1.13 0.29", "O 131 (InGa2) 3.09 4.32 4.18 3.87 4.38 0.16", "Ga 63 (5 O) 3.31 24.3 15.3 15.7 15.9 0.92", "Ga 71 (4 O) 3.37 25.9 26.1 25.9 26.9 0.27", "O 75 (In3Ga) 3.37 -2.63 2.26 2.06 2.32 0.33", "O 172 (In2Ga2) 3.40 3.30 -2.18 -2.10 -2.27 0.37", "O 83 (In2Ga2, was In3Ga) 3.42 3.04 -2.09 -2.01 -2.24 0.19", "O 151 (Ga3) 3.56 5.32 5.65 5.34 5.81 0.76", "Ga 56 (4 O) 3.58 -24.0 23.0 23.0 23.6 0.51", "O 127 (In4) 3.60 1.97 2.16 2.01 2.36 0.12", "O 158 (InGa3) 3.90 -1.87 -2.34 -2.21 -2.45 0.85", "O 72 (In3, was In3Ga) 3.95 1.63 -1.53 -1.46 -1.61 0.37", "Ga 60 (4 O) 3.95 15.9 -14.1 -14.1 -14.6 0.80"]}, "run_times": ["r²SCAN ground state, with core levels and field gradients, in VASP, 2 runs (179 to 180 atoms): 1,194 to 1,201 s each on 16 vCPUs (AMD EPYC).", "LAK ground state, with core levels and field gradients, in VASP (179 atoms): 1,753 s on 16 vCPUs (AMD EPYC).", "HSE06 ground state, with core levels and field gradients, in VASP (179 atoms): 3,699 s on 16 vCPUs (AMD EPYC)."]}